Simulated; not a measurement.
{"material": "amorphous SiO₂/largely crystalline HfO₂ with an oxide layer of 75% Ba and 25% La", "family": "dipole layers between amorphous silica and largely crystalline hafnia", "design": {"dopant": "Ba", "codopant": "La", "share": 25}, "added_cations_1e14_per_cm2": {"Ba": 5.44, "La": 1.81}, "method": "Learned potentials made this structure. NEP89 quenched the two films, and PET-MAD relaxed them, and then, with every mass set to 25 u, melted the middle of the stack at 5000 K, held it at 3200 K for 4.5 ps, cooled it to 1400 K in 9 ps and then to 100 K, and relaxed it. r²SCAN at 500 eV (PAW, Γ point, dipole correction) then relaxed it for up to 12 steps, towards 0.12 eV/Å. Atoms tagged 0 stayed where the potentials put them, and those tagged 2 moved as one body. The undoped stacks' and crystalline oxides' values were calculated beforehand in the DFT code, with the same PAW files. A threshold shift is the vacuum step of a blank, which is the same stack with a layer of HfO₂, less this stack's.", "check_against_measurements": "This method missed its check: for six elements, differences between mean shifts were 0.32 V off, where 0.25 was allowed and predicting no change gives 0.44. That supports a large change's direction, and not its size. The other quantities are unchecked. No measured shift was compared for Ba.", "limits": "There is no silicon channel, gate metal or fixed charge, and the layer was put at the interface by hand. The potentials have no explicit long-range electrostatics. PET-MAD's energies favour large dipoles more than r²SCAN's do, so it probably exaggerates differences between layers. The slab's free faces can set its gap. The melt's height is fixed by an assumed volume for each oxide, which the added thickness mostly repeats.", "note": "This is one small glass. Its step scatters from glass to glass by 0.6 to 1.2 V, depending on the layer, so only the mean of many is a prediction. A state's shares are as the DFT code divides it among the atoms, and another division would give other shares.", "zero_of_the_shifts": "The blank only adds HfO₂ to HfO₂, which should shift nothing, yet its vacuum step lies 0.26 ± 0.05 V from that of the stack with no layer, for an unknown cause. So the zero of these shifts is unsure by about that much, and those from the blank were mostly more negative than the measured ones.", "threshold_shift_of_all_cells_V": {"mean": -1.266, "standard_error": 0.076, "cells": 128, "mean_from_the_stack_with_no_layer": -1.001}, "r2SCAN": {"vacuum_step_hafnia_less_silica_eV": 0.123, "slab_gap_eV": 3.972, "highest_filled_state_shares": {"O": 0.93, "Si": 0.0, "Hf": 0.03, "Ba": 0.0, "La": 0.03}, "lowest_empty_state_shares": {"O": 0.67, "Si": 0.23, "Hf": 0.0, "Ba": 0.09, "La": 0.0}, "threshold_shift_V": -1.623, "largest_force_left_eV_per_angstrom": 0.109, "dopants": {"Ba": {"effective_coordination_number": 5.18, "oxygen_bond_angstrom": 2.676, "share_of_its_oxygens_on_Si": 0.67, "share_of_its_oxygens_on_Hf": 0.52}, "La": {"effective_coordination_number": 4.91, "oxygen_bond_angstrom": 2.384, "share_of_its_oxygens_on_Si": 0.6, "share_of_its_oxygens_on_Hf": 0.5}}, "Si_O_Si_bridges": 39, "oxygens_on_one_Si": 18, "O_O_bonds": 0}, "structure_from_the_learned_potentials": {"cell_angstrom": [10.5, 10.5, 30.0], "elements": "O Si O O O O Si O O O Si O O O Si O O Si O Si O Si O O O Si O Si Si O Si Si O O O O Si O O O O O Si O O O O O Si Si Si Si O O O O O O O O Si O O Si Si Si O O Si O Si O O Hf O Hf Hf Hf Hf O Hf O Hf Hf O O Hf O Hf O Hf O Hf O O Hf O O O Hf O Hf O O O O O O O O O O Hf O O O O O O O O O O O Hf Hf Hf O Hf O O Hf O O O O Hf O Hf O Hf O O O Ba Ba O O O O Ba Ba La La O O Ba O O Ba O", "tags": "01010000100110100100010101110100001000111101111011010101101111101001001111221122122112121211222211111221222112212122211112221221111212111222212111111111111111111", "positions_angstrom": [[2.121, 7.28, 5.395], [6.968, 8.215, 9.998], [10.264, 1.556, 8.13], [6.172, 4.378, 18.594], [2.691, 8.242, 7.884], [8.355, 8.876, 6.949], [4.831, 10.38, 6.278], [0.05, 10.174, 6.169], [5.405, 2.068, 14.546], [6.27, 8.581, 8.517], [0.687, 0.964, 6.906], [2.858, 6.999, 14.481], [1.552, 2.376, 9.895], [10.127, 7.461, 5.766], [1.445, 7.384, 13.888], [0.096, 8.623, 8.182], [5.405, 4.219, 6.545], [5.251, 5.91, 10.374], [1.073, 3.748, 7.735], [0.381, 2.865, 8.889], [3.674, 9.359, 5.7], [8.081, 10.21, 12.178], [3.021, 3.514, 5.872], [8.255, 7.316, 9.915], [0.8, 4.905, 5.411], [6.607, 4.721, 12.904], [7.874, 5.639, 13.397], [3.48, 5.224, 17.352], [0.868, 6.426, 5.978], [6.238, 4.877, 11.211], [1.425, 3.586, 6.159], [3.498, 0.993, 8.501], [4.831, 1.484, 5.804], [4.603, 10.494, 7.871], [7.166, 9.552, 10.954], [6.742, 6.724, 6.788], [9.913, 8.779, 6.719], [4.023, 2.496, 8.103], [3.719, 0.742, 10.084], [3.665, 5.945, 10.867], [7.056, 0.39, 13.336], [7.227, 3.173, 12.968], [6.857, 8.356, 7.031], [1.36, 7.042, 9.978], [1.489, 6.522, 12.404], [9.687, 3.608, 9.638], [5.722, 7.41, 10.738], [1.055, 6.288, 7.597], [2.453, 6.979, 11.176], [1.81, 1.336, 16.584], [1.317, 7.613, 8.487], [2.361, 9.739, 12.348], [0.813, 2.128, 5.756], [3.793, 10.481, 12.63], [2.126, 0.716, 7.649], [5.6, 1.72, 11.751], [5.263, 5.074, 13.662], [6.137, 9.443, 6.035], [8.815, 1.005, 11.533], [1.425, 0.474, 11.774], [4.104, 1.203, 11.592], [9.085, 9.398, 13.104], [0.979, 0.008, 17.108], [5.452, 5.758, 7.158], [6.317, 1.833, 13.282], [3.242, 7.932, 6.367], [4.287, 6.706, 6.551], [2.874, 8.528, 11.38], [4.372, 2.923, 6.56], [5.309, 5.519, 8.765], [1.591, 2.136, 11.485], [1.503, 9.041, 13.527], [4.303, 4.512, 21.033], [9.39, 2.945, 16.824], [2.537, 3.341, 22.584], [4.287, 4.755, 23.07], [0.736, 5.618, 18.187], [9.404, 3.381, 20.452], [4.287, 10.002, 23.083], [6.041, 5.867, 22.79], [5.839, 8.696, 20.37], [9.536, 3.337, 22.588], [0.787, 4.753, 23.07], [2.53, 8.241, 20.465], [9.817, 6.539, 17.153], [2.536, 0.615, 22.787], [6.632, 6.1, 17.66], [4.286, 8.628, 24.555], [0.694, 0.135, 19.187], [7.783, 3.38, 24.543], [3.923, 0.548, 19.134], [1.19, 6.966, 19.579], [9.538, 2.086, 24.172], [2.536, 8.589, 22.6], [4.283, 3.383, 24.541], [0.788, 10.001, 23.083], [2.566, 9.514, 18.941], [7.792, 1.851, 17.784], [0.814, 4.222, 20.864], [8.949, 5.787, 15.356], [7.541, 2.214, 20.522], [7.789, 4.753, 23.073], [0.786, 6.187, 24.601], [7.617, 9.712, 20.932], [4.287, 0.944, 24.6], [6.034, 3.343, 22.586], [6.034, 8.59, 22.6], [0.89, 2.54, 17.263], [7.87, 4.723, 20.94], [0.788, 0.943, 24.602], [0.79, 3.382, 24.541], [2.176, 1.548, 19.838], [2.537, 7.334, 24.179], [5.899, 10.279, 18.926], [7.792, 6.187, 24.604], [9.537, 0.61, 22.792], [6.039, 0.615, 22.79], [3.362, 1.218, 17.242], [9.852, 1.539, 19.805], [4.221, 9.95, 20.946], [0.846, 9.582, 20.909], [9.538, 5.865, 22.786], [9.535, 8.586, 22.599], [4.287, 6.188, 24.599], [6.075, 3.644, 20.426], [7.786, 10.0, 23.085], [6.037, 2.091, 24.171], [7.356, 7.089, 16.006], [2.698, 3.434, 20.388], [9.151, 1.404, 15.603], [2.788, 4.678, 18.777], [2.538, 2.092, 24.169], [4.303, 7.418, 20.341], [2.536, 5.867, 22.785], [7.741, 4.489, 16.486], [4.024, 3.995, 16.476], [7.926, 0.586, 19.369], [7.787, 0.942, 24.605], [9.538, 7.333, 24.179], [0.787, 8.628, 24.555], [6.039, 7.336, 24.181], [2.072, 5.76, 16.718], [7.782, 8.627, 24.557], [6.901, 7.403, 19.139], [2.64, 4.076, 14.298], [7.582, 2.186, 9.819], [9.354, 9.761, 18.706], [4.681, 6.353, 17.284], [0.624, 2.98, 12.398], [1.769, 1.524, 14.976], [9.369, 9.174, 16.156], [5.298, 7.494, 14.411], [5.749, 2.586, 16.787], [10.199, 1.201, 13.707], [10.06, 4.146, 15.326], [4.638, 2.357, 19.682], [9.558, 5.727, 11.248], [3.132, 2.456, 11.948], [9.764, 4.214, 18.631], [9.237, 7.556, 20.344], [0.003, 7.022, 14.5]]}, "structure_after_r2SCAN": {"cell_angstrom": [10.5, 10.5, 30.0], "elements": "O Si O O O O Si O O O Si O O O Si O O Si O Si O Si O O O Si O Si Si O Si Si O O O O Si O O O O O Si O O O O O Si Si Si Si O O O O O O O O Si O O Si Si Si O O Si O Si O O Hf O Hf Hf Hf Hf O Hf O Hf Hf O O Hf O Hf O Hf O Hf O O Hf O O O Hf O Hf O O O O O O O O O O Hf O O O O O O O O O O O Hf Hf Hf O Hf O O Hf O O O O Hf O Hf O Hf O O O Ba Ba O O O O Ba Ba La La O O Ba O O Ba O", "tags": "01010000100110100100010101110100001000111101111011010101101111101001001111221122122112121211222211111221222112212122211112221221111212111222212111111111111111111", "positions_angstrom": [[2.121, 7.28, 5.395], [7.01, 8.209, 9.974], [10.264, 1.556, 8.13], [5.912, 4.012, 18.441], [2.691, 8.242, 7.884], [8.355, 8.876, 6.949], [4.831, 10.38, 6.278], [0.05, 10.174, 6.169], [5.307, 1.889, 14.407], [6.27, 8.581, 8.517], [0.687, 0.964, 6.906], [2.789, 6.887, 14.513], [1.549, 2.323, 9.869], [10.127, 7.461, 5.766], [1.398, 7.282, 13.884], [0.096, 8.623, 8.182], [5.405, 4.219, 6.545], [5.252, 5.931, 10.365], [1.073, 3.748, 7.735], [0.381, 2.865, 8.889], [3.674, 9.359, 5.7], [8.183, 10.171, 12.108], [3.021, 3.514, 5.872], [8.274, 7.291, 9.821], [0.8, 4.905, 5.411], [6.556, 4.674, 12.833], [7.841, 5.559, 13.287], [3.34, 4.976, 17.234], [0.868, 6.426, 5.978], [6.187, 4.832, 11.161], [1.425, 3.586, 6.159], [3.498, 0.993, 8.501], [4.831, 1.484, 5.804], [4.603, 10.494, 7.871], [7.238, 9.569, 10.872], [6.742, 6.724, 6.788], [9.913, 8.779, 6.719], [4.023, 2.496, 8.103], [3.656, 0.664, 10.069], [3.671, 6.038, 10.848], [7.184, 0.385, 13.279], [7.153, 3.106, 12.898], [6.857, 8.356, 7.031], [1.349, 7.016, 9.958], [1.5, 6.501, 12.376], [9.686, 3.612, 9.627], [5.784, 7.405, 10.743], [1.055, 6.288, 7.597], [2.431, 7.032, 11.164], [1.579, 1.423, 16.527], [1.317, 7.613, 8.487], [2.219, 9.764, 12.428], [0.813, 2.128, 5.756], [3.696, 10.451, 12.661], [2.126, 0.716, 7.649], [5.599, 1.549, 11.67], [5.221, 5.038, 13.598], [6.137, 9.443, 6.035], [8.886, 0.996, 11.475], [1.32, 0.548, 11.896], [4.071, 1.107, 11.575], [9.108, 9.242, 12.982], [0.746, 0.098, 17.038], [5.452, 5.758, 7.158], [6.291, 1.729, 13.194], [3.242, 7.932, 6.367], [4.287, 6.706, 6.551], [2.702, 8.611, 11.356], [4.372, 2.923, 6.56], [5.309, 5.519, 8.765], [1.595, 2.159, 11.472], [1.458, 8.951, 13.596], [4.081, 4.112, 20.873], [9.034, 2.733, 16.779], [2.296, 2.921, 22.41], [4.046, 4.336, 22.895], [0.621, 5.014, 18.114], [9.125, 2.971, 20.314], [4.046, 9.583, 22.909], [5.8, 5.448, 22.615], [5.612, 8.302, 20.197], [9.295, 2.918, 22.414], [0.546, 4.333, 22.895], [2.286, 7.834, 20.274], [9.76, 6.03, 17.044], [2.296, 0.196, 22.613], [6.456, 5.731, 17.544], [4.045, 8.209, 24.381], [0.439, -0.235, 19.041], [7.542, 2.96, 24.368], [3.652, 0.146, 18.999], [1.025, 6.479, 19.447], [9.297, 1.667, 23.997], [2.295, 8.169, 22.425], [4.043, 2.964, 24.366], [0.547, 9.581, 22.909], [2.291, 9.127, 18.721], [7.487, 1.52, 17.612], [0.6, 3.807, 20.602], [8.845, 5.572, 15.3], [7.297, 1.796, 20.335], [7.548, 4.333, 22.899], [0.546, 5.767, 24.426], [7.386, 9.336, 20.731], [4.047, 0.524, 24.426], [5.793, 2.923, 22.411], [5.794, 8.171, 22.426], [0.712, 2.705, 17.205], [7.602, 4.31, 20.791], [0.547, 0.523, 24.427], [0.549, 2.962, 24.366], [1.934, 1.147, 19.709], [2.296, 6.914, 24.005], [5.637, 9.885, 18.717], [7.552, 5.767, 24.429], [9.296, 0.19, 22.618], [5.798, 0.196, 22.615], [3.127, 1.107, 17.141], [9.594, 1.176, 19.561], [3.969, 9.565, 20.76], [0.605, 9.154, 20.737], [9.298, 5.446, 22.611], [9.294, 8.167, 22.424], [4.046, 5.768, 24.425], [5.84, 3.244, 20.27], [7.545, 9.581, 22.911], [5.797, 1.671, 23.996], [7.258, 6.802, 15.943], [2.497, 3.032, 20.231], [9.068, 1.152, 15.593], [2.704, 4.306, 18.631], [2.297, 1.672, 23.995], [4.069, 7.046, 20.156], [2.295, 5.448, 22.61], [7.57, 4.234, 16.389], [3.921, 3.81, 16.295], [7.681, 0.183, 19.155], [7.547, 0.522, 24.431], [9.298, 6.914, 24.005], [0.546, 8.209, 24.381], [5.798, 6.916, 24.006], [1.913, 5.455, 16.631], [7.542, 8.208, 24.382], [6.708, 6.994, 19.048], [2.693, 4.101, 14.118], [7.616, 2.137, 9.775], [9.138, 9.392, 18.468], [4.526, 6.121, 17.182], [0.715, 3.202, 12.264], [1.548, 1.628, 14.921], [9.427, 9.088, 15.78], [5.192, 7.434, 14.506], [5.383, 2.198, 16.738], [9.924, 1.761, 13.679], [9.671, 3.751, 15.039], [4.411, 1.944, 19.536], [9.571, 5.768, 11.261], [3.162, 2.416, 11.888], [9.349, 3.897, 18.561], [9.074, 7.185, 20.109], [-0.052, 6.826, 14.418]]}, "run_times": ["melt and quench of 2 cells with the learned potential PET-MAD, 64 runs (161 atoms): 2,527 to 5,559 s each on 4 vCPUs (AMD EPYC, Intel Xeon).", "r²SCAN relaxation, 128 runs (161 atoms): 138 to 1,475 s each on 16 vCPUs (AMD EPYC, Intel Xeon).", "HSE06 single point, 4 runs (161 atoms): 414 to 770 s each on 16 vCPUs (AMD EPYC, Intel Xeon)."]}